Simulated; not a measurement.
{"formula": "YMgAu2", "space_group": "P4/mmm", "property": "plasma frequency and Fermi velocity", "method": {"name": "r²SCAN", "program": "The DFT code and BoltzTraP2 26.3.1", "known_error": "In our tests on 28 metals, its plasma frequencies missed the measured ones by 13% in the median and were mostly too high, most of all in the magnets Fe and FeSn, at 1.7 and 2.6 times the measured."}, "notes": ["BoltzTraP2 interpolated the bands from 243 irreducible k-points. The sums over the Fermi surface are at 300 K, without spin–orbit coupling. The plasma frequency is Drude's, unscreened. All electrons are taken to have one mean free path λ, which isn't calculated. Correlations that make electrons heavier are left out."], "caution": "The crystal's structure or ground state is in some doubt; see the notes after the results.", "structure": {"cell": {"a": 3.437, "c": 6.901}, "sites": [["Y", "1a", 0, 0, 0], ["Mg", "1b", 0, 0, 0.5], ["Au", "2h", 0.5, 0.5, 0.2698]], "relaxed_in": "r²SCAN", "starting_structure": "a calculated one from the Alexandria database"}, "values": {"plasma_frequency_eV": 6.44, "rms_fermi_velocity_1e5_m_per_s": 8.69, "resistivity_times_mean_free_path_1e-16_ohm_m2": 10.8, "lowest_plasma_frequency_eV": 6.4, "highest_plasma_frequency_eV": 6.51, "resistivity_times_mean_free_path_along_best_axis_1e-16_ohm_m2": 9.89, "resistivity_times_mean_free_path_along_worst_axis_1e-16_ohm_m2": 11.4}, "ground_state": {"method": "r²SCAN", "program": "dft", "energy_above_hull_meV_per_atom": 64, "magnetic_order": "none"}, "notes_on_the_results": {"notes": ["The plasma frequency is 6.40 eV in the ab plane and 6.51 along c, with a root mean square of 6.44. On their own k-mesh, these sums have 0.43 states per eV and atom at the Fermi level.", "The resistivity times λ is 11.4 × 10⁻¹⁶ Ω m² in the ab plane and 9.89 along c, with a harmonic mean of 10.8.", "The remaining notes are on the crystal's structure and ground state.", "The crystal lies 64 meV per atom above another structure of this formula, one from OQMD in space group P6_3/mmc."]}, "run_times": {"this_property": ["r²SCAN single point with band energies, 3 runs (4 atoms, 512 k-points): from 8 s (bands at 105 k-points) to 14 s (bands at 320 k-points) on 4 vCPUs (Intel Xeon), summing to 31 s.", "BoltzTraP2, band interpolation and Boltzmann transport, 2 runs (4 atoms, 4 bands): 8 s (105 irreducible k-points) and 8 s (243 irreducible k-points) on 4 vCPUs (AMD EPYC).", "Together these used 3.1 vCPU-minutes."]}}